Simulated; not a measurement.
{"stack": "monoclinic HfO₂(010) between Pt(111) electrodes", "model": "The clean cell has 248 atoms and an area of 107 Å², with sides of 11.0 and 10.2 Å. It repeats the electrode and the oxide with no vacuum, so it's a shorted capacitor with two interfaces, whose outer planes of metal are 21.2 Å apart. The electrode is 5 atomic planes of fcc Pt(111). It's strained by +2.0% and −2.7% in the plane, to fit the oxide, which has r²SCAN's lattice. The oxide has its exact formula, with no further oxygen for the electrode. From interface 1 to 2, its planes of 8 cations have 8, 16, 16, 16, 16, 16, 16 and 8 O atoms before, between and after them. The learned potential PET-MAD annealed its faces from 2200 K, with springs that kept the electrode whole and the layers from mixing. r²SCAN took the lowest of 3 such stacks, tried 28 local disturbances on it (none of the last round lowered it by over 0.06 eV), and relaxed its atoms and period. It is one model, and a real interface has many structures.", "method": "Plane-wave PAW DFT, with waves that fade out about a cutoff of 510 eV and end at 561, a shifted 2×2×1 k-mesh and 0.2 eV of Gaussian smearing, extrapolated to none. The meta-GGA r²SCAN relaxed all the atoms. The screened hybrid HSE06, the meta-GGA LAK and the GGA PBEsol are single points on its structures. Each functional's last run had a search for lower electronic states, and a free spin unless a note says otherwise. A hybrid gives the oxide the widest gap of these, and is the least suited to the metal. The edges of monoclinic HfO₂ are its own crystal's, unstrained, over the whole zone and with r²SCAN's shift from spin–orbit coupling. The edges are lined up by the potential at the oxide's inner atoms, and followed along its slope to 2 Å from the metal's outer plane.", "known_errors": "Against 10 measured barriers for electrons, in stacks with stoichiometric interfaces, HSE06 was 1.34 eV off on average (42% of their size), mostly too low. That failed our check, as it did no better between like cases than predicting no change. Against 8 measured barriers for electrons, in stacks with oxidised interfaces, HSE06 was 0.80 eV off on average (25% of their size), mostly too low. That failed our check, as it did no better between like cases than predicting no change. A defect's shift of the barrier had the measured sign in 9 of 9 cases in HSE06, as a median over sites, though 7 of those medians were under 0.1 eV. No formation energy or size of a shift was checked.", "notes": ["With a free spin HSE06 makes a false magnet of this electrode (0.34 μB on its average atom), so its values here have no spin.", "With a free spin LAK makes a false magnet of this electrode (0.29 μB on its average atom), so its values here have no spin."], "barriers_from_the_fermi_level_eV": {"interface 1": {"electrons": {"HSE06": 2.74, "LAK": 2.38, "r²SCAN": 2.26, "PBEsol": 1.93}, "holes": {"HSE06": 2.94, "LAK": 2.42, "r²SCAN": 2.32, "PBEsol": 2.05}}, "interface 2": {"electrons": {"HSE06": 2.59, "LAK": 2.23, "r²SCAN": 2.11, "PBEsol": 1.79}, "holes": {"HSE06": 3.09, "LAK": 2.57, "r²SCAN": 2.47, "PBEsol": 2.19}}}, "rise_of_an_electron's_energy_towards_interface_2_eV_per_nm": {"HSE06": {"monoclinic HfO₂(010)": -0.09}, "LAK": {"monoclinic HfO₂(010)": -0.09}, "r²SCAN": {"monoclinic HfO₂(010)": -0.09}, "PBEsol": {"monoclinic HfO₂(010)": -0.08}}, "bader_electrons_gained_by_the_electrode_per_nm2_of_interface": {"HSE06": 0.69, "LAK": 0.54, "r²SCAN": 0.63, "PBEsol": 0.63}, "states_at_the_fermi_level_per_eV_and_oxide_atom_by_distance_from_interface_1": {"HSE06": {"3 Å": 0.037, "5 Å": 0.002, "8 Å": 0.0, "11 Å": 0.0, "13 Å": 0.0, "16 Å": 0.001, "18 Å": 0.038}, "LAK": {"3 Å": 0.054, "5 Å": 0.002, "8 Å": 0.0, "11 Å": 0.0, "13 Å": 0.0, "16 Å": 0.002, "18 Å": 0.056}, "r²SCAN": {"3 Å": 0.06, "5 Å": 0.003, "8 Å": 0.0, "11 Å": 0.0, "13 Å": 0.0, "16 Å": 0.003, "18 Å": 0.061}, "PBEsol": {"3 Å": 0.072, "5 Å": 0.004, "8 Å": 0.0, "11 Å": 0.0, "13 Å": 0.0, "16 Å": 0.004, "18 Å": 0.075}}, "bonds_from_the_electrode_to_the_oxide_in_r²SCAN": {"interface 1": {"Pt–Hf": {"per_nm2": 6.6, "mean_angstrom": 2.91}, "Pt–O": {"per_nm2": 7.5, "mean_angstrom": 2.08}}, "interface 2": {"Pt–Hf": {"per_nm2": 5.6, "mean_angstrom": 2.9}, "Pt–O": {"per_nm2": 7.5, "mean_angstrom": 2.07}}}, "structure_in_r²SCAN": {"lattice_angstrom": [[10.977, 0.0, 0.0], [3.142, 9.733, 0.0], [-0.17, 0.166, 30.449]], "atoms_angstrom": ["Pt 0.66 -0.09 0.12", "Pt 2.13 2.30 -0.13", "Pt 3.56 4.62 -0.25", "Pt 5.15 7.12 0.11", "Pt 3.51 -0.09 0.02", "Pt 4.87 2.22 -0.33", "Pt 6.24 4.58 0.00", "Pt 7.89 7.18 -0.05", "Pt 6.20 -0.13 0.05", "Pt 7.56 2.17 0.08", "Pt 9.06 4.78 0.07", "Pt 10.57 7.22 0.06", "Pt 8.86 -0.18 0.11", "Pt 10.30 2.30 0.06", "Pt 11.86 4.74 0.01", "Pt 13.33 7.16 0.20", "Pt 2.19 3.90 2.24", "Pt 3.71 6.29 2.32", "Pt 5.16 8.79 2.31", "Pt 3.48 1.46 2.26", "Pt 4.93 3.85 2.24", "Pt 6.45 6.29 2.28", "Pt 7.91 8.74 2.38", "Pt 6.18 1.43 2.39", "Pt 7.69 3.86 2.33", "Pt 9.18 6.31 2.38", "Pt 10.63 8.77 2.47", "Pt 8.95 1.45 2.45", "Pt 10.43 3.90 2.35", "Pt 11.91 6.34 2.42", "Pt 13.39 8.76 2.45", "Pt 11.71 1.50 2.32", "Pt 3.78 7.89 4.65", "Pt 2.10 0.59 4.61", "Pt 3.56 3.01 4.51", "Pt 5.06 5.44 4.54", "Pt 6.51 7.89 4.58", "Pt 4.83 0.58 4.65", "Pt 6.32 3.00 4.59", "Pt 7.80 5.47 4.60", "Pt 9.29 7.90 4.68", "Pt 7.60 0.60 4.77", "Pt 9.07 3.04 4.68", "Pt 10.55 5.47 4.69", "Pt 12.04 7.90 4.74", "Pt 10.34 0.60 4.71", "Pt 11.81 3.03 4.62", "Pt 13.30 5.45 4.61", "Pt 0.72 -0.28 6.95", "Pt 2.20 2.14 6.88", "Pt 3.68 4.61 6.79", "Pt 5.17 7.05 6.84", "Pt 3.47 -0.32 6.91", "Pt 4.93 2.15 6.85", "Pt 6.48 4.62 6.78", "Pt 7.96 7.02 6.88", "Pt 6.21 -0.26 7.01", "Pt 7.74 2.22 6.99", "Pt 9.19 4.61 6.98", "Pt 10.66 7.06 7.00", "Pt 8.97 -0.26 7.08", "Pt 10.44 2.17 6.99", "Pt 11.91 4.61 6.92", "Pt 13.42 7.04 7.02", "Pt 2.37 3.81 9.07", "Pt 3.81 6.27 9.24", "Pt 5.18 8.59 9.37", "Pt 3.54 1.23 9.14", "Pt 5.12 3.83 8.97", "Pt 6.53 6.20 9.09", "Pt 7.92 8.48 9.28", "Pt 6.35 1.42 9.15", "Pt 7.90 3.92 9.36", "Pt 9.38 6.20 9.51", "Pt 10.71 8.66 9.33", "Pt 9.04 1.36 9.55", "Pt 10.59 3.80 9.42", "Pt 12.05 6.22 9.30", "Pt 13.44 8.62 9.52", "Pt 11.70 1.22 9.19", "O 20.46 11.54 11.11", "O 18.75 8.00 11.41", "O 14.99 10.97 11.21", "O 13.41 3.69 11.09", "O 21.66 14.11 11.41", "O 21.28 8.87 11.39", "O 17.69 10.67 11.16", "O 15.35 6.00 11.21", "Hf 25.67 12.84 11.75", "Hf 23.33 8.84 11.94", "Hf 19.45 10.02 11.99", "Hf 17.33 6.16 11.81", "Hf 22.04 12.28 12.22", "Hf 20.56 7.01 12.22", "Hf 16.21 9.69 12.25", "Hf 14.48 4.66 12.48", "O 24.07 12.22 12.85", "O 22.65 7.17 12.73", "O 17.90 9.87 13.40", "O 16.47 4.81 13.07", "O 20.33 11.35 13.47", "O 15.59 13.85 13.37", "O 18.76 6.47 13.39", "O 14.04 9.04 13.18", "O 22.66 10.21 13.33", "O 17.97 12.75 13.63", "O 21.05 5.43 13.46", "O 16.43 7.77 13.26", "O 21.88 13.26 13.95", "O 20.23 8.60 13.63", "O 15.54 11.10 13.63", "O 13.98 6.10 13.75", "Hf 24.52 10.81 14.35", "Hf 19.83 13.14 14.55", "Hf 22.92 5.87 14.39", "Hf 18.26 8.25 14.51", "Hf 21.13 10.03 14.93", "Hf 16.43 12.44 14.93", "Hf 19.56 5.12 14.92", "Hf 14.83 7.59 14.80", "O 25.32 12.30 15.52", "O 23.76 7.49 15.42", "O 19.17 9.75 15.69", "O 17.51 4.99 15.61", "O 23.01 10.57 15.88", "O 18.33 12.98 16.07", "O 21.46 5.69 15.95", "O 16.72 8.11 15.90", "O 20.66 11.76 16.08", "O 19.11 6.91 16.03", "O 14.40 9.38 15.91", "O 12.82 4.50 15.99", "O 23.01 13.52 16.45", "O 21.47 8.58 16.34", "O 16.74 11.02 16.35", "O 15.12 6.23 16.35", "Hf 25.03 13.63 17.04", "Hf 23.47 8.76 16.98", "Hf 18.76 11.16 17.09", "Hf 17.16 6.33 17.07", "Hf 22.21 11.98 17.52", "Hf 20.65 7.09 17.49", "Hf 15.91 9.52 17.46", "Hf 14.35 4.68 17.48", "O 24.24 12.09 18.15", "O 22.69 7.21 18.11", "O 17.92 9.65 18.18", "O 16.36 4.82 18.18", "O 20.28 11.38 18.58", "O 15.59 13.81 18.51", "O 18.71 6.52 18.54", "O 14.02 8.95 18.47", "O 22.64 10.16 18.57", "O 17.94 12.60 18.63", "O 21.08 5.31 18.61", "O 16.35 7.73 18.59", "O 21.86 13.31 19.00", "O 20.32 8.44 18.99", "O 15.60 10.87 18.96", "O 14.02 6.01 18.99", "Hf 24.55 10.73 19.62", "Hf 19.83 13.19 19.66", "Hf 22.97 5.88 19.63", "Hf 18.28 8.31 19.65", "Hf 21.10 9.99 20.08", "Hf 16.40 12.40 20.07", "Hf 19.53 5.12 20.09", "Hf 14.82 7.55 20.07", "O 25.36 12.25 20.73", "O 23.76 7.44 20.72", "O 19.08 9.84 20.75", "O 17.51 4.98 20.77", "O 23.01 10.55 21.09", "O 18.31 13.00 21.13", "O 21.44 5.72 21.12", "O 16.74 8.12 21.11", "O 20.64 11.77 21.26", "O 19.09 6.91 21.23", "O 14.39 9.35 21.18", "O 12.80 4.47 21.17", "O 23.02 13.46 21.53", "O 21.40 8.66 21.61", "O 16.76 11.04 21.56", "O 15.15 6.20 21.55", "Hf 25.01 13.62 22.20", "Hf 23.45 8.78 22.23", "Hf 18.77 11.20 22.26", "Hf 17.17 6.35 22.24", "Hf 22.19 11.95 22.69", "Hf 20.63 7.13 22.69", "Hf 15.93 9.52 22.66", "Hf 14.33 4.65 22.63", "O 24.22 12.10 23.33", "O 22.66 7.25 23.36", "O 17.99 9.65 23.37", "O 16.32 4.84 23.36", "O 20.29 11.36 23.86", "O 15.56 13.80 23.70", "O 18.72 6.60 23.74", "O 14.01 8.92 23.67", "O 22.62 10.16 23.77", "O 17.92 12.61 23.73", "O 21.05 5.30 23.71", "O 16.36 7.73 23.73", "O 21.80 13.40 24.01", "O 20.40 8.39 24.34", "O 15.63 10.86 24.15", "O 13.96 6.01 24.11", "Hf 24.55 10.72 24.79", "Hf 19.80 13.19 24.80", "Hf 22.94 5.84 24.78", "Hf 18.33 8.37 24.87", "Hf 21.17 9.97 25.45", "Hf 16.43 12.42 25.28", "Hf 19.49 5.16 25.17", "Hf 14.87 7.48 25.18", "O 25.40 12.16 25.96", "O 23.84 7.19 26.14", "O 19.15 9.83 26.06", "O 17.53 4.96 25.87", "O 23.05 10.44 26.21", "O 18.33 12.86 26.21", "O 21.33 5.68 26.19", "O 16.74 8.12 26.19", "O 20.68 11.75 26.73", "O 19.06 6.89 26.60", "O 14.40 9.22 26.24", "O 12.73 4.42 26.37", "O 23.03 13.29 26.33", "O 21.57 8.53 27.08", "O 16.72 11.07 26.78", "O 15.22 6.04 26.64", "Hf 24.82 13.53 27.33", "Hf 23.65 8.95 27.47", "Hf 18.68 11.26 27.46", "Hf 17.17 6.31 27.42", "Hf 21.88 12.91 28.00", "Hf 20.77 6.83 27.92", "Hf 15.97 9.43 27.74", "Hf 13.59 5.64 27.81", "O 23.82 12.22 28.50", "O 24.15 7.39 28.63", "O 16.01 7.53 28.56", "O 17.29 4.57 28.41", "O 17.87 9.62 28.45", "O 14.63 15.17 28.39", "O 19.91 4.96 28.39", "O 14.20 9.86 28.57"]}, "run_times": ["relaxation with r²SCAN (248 atoms): 144 s on 16 vCPUs (AMD EPYC).", "single point with r²SCAN (248 atoms): 810 s on 32 vCPUs (AMD EPYC).", "single point with HSE06, 2 runs (248 atoms): 98 to 614 s each on one H200.", "single point with LAK (248 atoms): 2,996 s on 32 vCPUs (AMD EPYC).", "single point with LAK (248 atoms): 590 s on 16 vCPUs (AMD EPYC).", "single point with PBEsol (248 atoms): 451 s on 32 vCPUs (AMD EPYC)."]}